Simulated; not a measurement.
{"formula": "Sr3Ga3Ge2SbO14", "space_group": "P321", "property": "lattice thermal conductivity", "of": {"temperature_K": 300}, "method": {"name": "the phonons' Boltzmann equation with three-phonon, four-phonon and isotope scattering, and wave-like tunnelling between branches, on forces from r²SCAN", "program": "The DFT code, phono3py 4.13 and FourPhonon 1.3, with our own scripts for the force constants", "known_error": "In our test of r²SCAN near 300 K on 44 crystals that are bonded in three dimensions, it lay typically 13% above single crystals' measured values and 50% above polycrystals', and one in ten was off by a factor of 2."}, "notes": ["The crystal is taken as perfectly ordered, and any mixing of its elements on one kind of site, as in a solid solution, would usually lower the conductivity, and greatly if their masses differ widely.", "The conductivity is a mean over directions, for the perfect lattice as it is at 0 K, whether or not that survives to this temperature.", "The force constants were fitted to the forces in 62 randomly displaced supercells, with Born charges found by perturbation theory with r²SCAN.", "The strongest bonds set the cubic forces' share, which says little of a loosely held atom.", "The carriers' medians are weighted by the heat that each mode carries, and that of the free path needn't be the product of the other two. These medians follow whichever modes still carry the heat, so more scattering can raise them.", "Branches are counted from the lowest at each wavevector.", "The phonons' mesh has 225 wavevectors, and a listed mode's share of the heat is that of all its equivalent wavevectors together. The modes nearest Γ also stand for the longer waves that the mesh misses, so their shares, and those of the lowest frequencies, depend on the mesh. The four-phonon rates are sampled at random, so the lifetime and share of a mode that is scattered mostly that way can be far off.", "Tunnelling between branches is in the conductivity, and is left out of the shares of the heat and of the medians.", "The grains' walls are taken to scatter every phonon. The values by axis within one grain have the bulk crystal's tunnelling.", "An element's sites are numbered in the order in which the structure lists them.", "Wavevectors q are in the reciprocal axes of the conventional cell.", "The values leave out spin–orbit coupling.", "The remaining notes are on the crystal's structure and ground state.", "The gap in r²SCAN is typically 20 to 30% too narrow, by our tests."], "structure": {"cell": {"a": 8.38, "c": 5.13}, "sites": [["Sr", "3e", 0.4284, 0, 0], ["Ga", "3f", 0.7548, 0, 0.5], ["Ge", "2d", "1/3", "2/3", 0.4715], ["Sb", "1a", 0, 0, 0], ["O", "2d", "1/3", "2/3", 0.8059], ["O", "6g", 0.0897, 0.2187, 0.769], ["O", "6g", 0.16, 0.6974, 0.3239]], "relaxed_in": "r²SCAN", "starting_structure": "a calculated one from the Materials Cloud three-dimensional crystals database, as copied in the data set Massive Atomic Diversity"}, "values": {"conductivity_W_per_m_K": 1.8, "conductivity_by_axis_W_per_m_K": {"a": 1.6, "b": 1.6, "c": 2.4}, "isotopically_pure_conductivity_W_per_m_K": 1.8, "conductivity_in_100_nm_grains_W_per_m_K": 1.6, "conductivity_by_axis_within_one_100_nm_grain_W_per_m_K": {"a": 1.4, "b": 1.4, "c": 2.0}, "frequency_below_which_heat_is_carried_in_100_nm_grains_cm-1": {"50%": 67, "90%": 268}, "percent_of_heat_by_the_lowest_three_branches_in_100_nm_grains": 55, "lattice_thermal_diffusivity_mm2_per_s": 0.79, "isochoric_heat_capacity_MJ_per_m3_K": 2.31, "heat_carriers": {"median_free_path_nm": 11, "median_speed_km_per_s": 2.5, "median_lifetime_ps": 4.0, "percent_of_heat_capacity_that_carries_half_the_heat": 0.95}, "frequency_below_which_heat_is_carried_cm-1": {"50%": 53, "90%": 240}, "percent_of_heat_by_frequency_cm-1": {"0 to 50": 43, "50 to 100": 32, "100 to 150": 7, "150 to 200": 5, "200 to 250": 3, "250 to 300": 3, "300 to 350": 3, "over 350": 4}, "percent_of_heat_by_branch": {"1": 28, "2": 31, "3": 4, "4": 6, "5": 5, "6": 1, "7 to 69": 26}, "modes_that_carry_the_most_heat": [{"branch": 1, "at": "q = (1/5, 0, 0)", "equivalent_wavevectors": 6, "frequency_cm-1": 26, "speed_km_per_s": 2.7, "lifetime_ps": 19, "percent_of_heat": 7.2}, {"branch": 2, "at": "q = (1/5, 0, 0)", "equivalent_wavevectors": 6, "frequency_cm-1": 28, "speed_km_per_s": 3.0, "lifetime_ps": 14, "percent_of_heat": 6.5}, {"branch": 2, "at": "q = (1/5, 0, 1/9)", "equivalent_wavevectors": 6, "frequency_cm-1": 36, "speed_km_per_s": 3.0, "lifetime_ps": 11, "percent_of_heat": 4.0}, {"branch": 2, "at": "q = (0, 0, 1/9)", "equivalent_wavevectors": 2, "frequency_cm-1": 24, "speed_km_per_s": 3.1, "lifetime_ps": 29, "percent_of_heat": 3.9}, {"branch": 1, "at": "q = (0, 1/5, 1/9)", "equivalent_wavevectors": 6, "frequency_cm-1": 31, "speed_km_per_s": 2.5, "lifetime_ps": 14, "percent_of_heat": 3.9}, {"branch": 1, "at": "q = (0, 0, 1/9)", "equivalent_wavevectors": 2, "frequency_cm-1": 22, "speed_km_per_s": 3.1, "lifetime_ps": 29, "percent_of_heat": 3.8}, {"branch": 2, "at": "q = (1/5, 1/5, 1/9)", "equivalent_wavevectors": 12, "frequency_cm-1": 53, "speed_km_per_s": 2.7, "lifetime_ps": 7.8, "percent_of_heat": 3.8}, {"branch": 2, "at": "q = (0, 1/5, 1/9)", "equivalent_wavevectors": 6, "frequency_cm-1": 34, "speed_km_per_s": 2.6, "lifetime_ps": 9.7, "percent_of_heat": 2.7}], "heat_capacity_weighted_anharmonic_linewidth_percent_of_frequency": 2.8, "cubic_forces_at_classical_thermal_displacements_percent_of_harmonic": 16, "four_phonon_percent_of_heat_carrying_phonons_scattering": 17, "tunnelling_percent_of_conductivity": 26}, "ground_state": {"method": "r²SCAN", "program": "dft", "energy_above_hull_meV_per_atom": 0, "magnetic_order": "none"}, "notes_on_the_results": {"notes": ["The conductivity would be 22% higher without four-phonon scattering, and unchanged in the relaxation-time approximation.", "Our own correction for the longest sound waves, which phono3py's mesh samples poorly, gives 12% of the conductivity.", "Tunnelling isn't calculated again for the mean values without four-phonon scattering, with one isotope of each element and in grains, but is held at 0.48 W/(m K).", "By the fitted force constants, the lowest optical mode at Γ is 51 cm⁻¹, with 67% of its kinetic energy on O (63% on O3) and 24% on Sr; and the lowest mode of the waves that double the cell, at M, is 55 cm⁻¹, moving the atoms mostly perpendicular to c, with 27% of its kinetic energy on Sr, 23% on O (13% on O2), 20% on Sb and 20% on Ga.", "A separate calculation of its harmonic spectrum, by frozen waves, found no imaginary mode at its own wavevectors."]}, "run_times": {"this_property": ["Drawing of randomly displaced supercells: 2 s on 4 vCPUs (AMD EPYC).", "r²SCAN single point, 64 runs: from 9 s (69 atoms, 4 k-points) to 36 s (115 atoms, 2×2×2 k-mesh) on 16 vCPUs (AMD EPYC), summing to 17 min.", "r²SCAN single point, 2 runs (92 atoms, 2 k-points): 20 s each on 4 vCPUs (AMD EPYC).", "r²SCAN DFPT permittivity and Born charges with their ground state (23 atoms, 36 k-points, further k-points of its own for the field's response): 19 s on 16 vCPUs (AMD EPYC).", "phono3py and FourPhonon, phonon Boltzmann transport with three-phonon scattering and randomly sampled four-phonon processes, after a fit of force constants to given forces (23 atoms, 225 three-phonon q-points): 3.3 min on 16 vCPUs (AMD EPYC).", "Together these used 5.6 vCPU-hours."]}}